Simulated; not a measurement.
{"formula": "CsS2O4", "space_group": "P2_1/c", "property": "relaxed structure and formation energy", "method": {"name": "r²SCAN", "program": "dft", "known_error": "On oxides and halides in our tests, it missed measured formation enthalpies by 0.07 eV per atom and volumes by 1% on average. Its competing phases and elements may have used any of our builds. Put on one zero, their energies agreed within 0.13 meV per atom in nine of ten, but about one magnetic run in fifty ended in another state."}, "notes": ["A learned potential took the relaxation's first steps, and DFT finished it. No distortion of lower symmetry was looked for, except any that an order of spins or orbitals brings, so the crystal may be unstable against one.", "The hull is built from a list of measured and predicted phases of these elements, in the same method. Most of those were relaxed by a learned potential and then loosely by DFT, which in a few left the potential's cell as it was.", "A label such as Cs1 counts that element's sites, in the structure's order.", "The formation energy is relative to bcc Cs, orthorhombic S₈ and O₂ molecules.", "Our list of phases has no other structure of this formula, so none was compared.", "The gap in r²SCAN is typically 20 to 30% too narrow, by our tests."], "structure": {"cell": {"a": 9.663, "b": 15.575, "c": 7.679, "beta": 98.3}, "sites": [["Cs", "4e", 0.0879, 0.1008, 0.2183], ["Cs", "4e", 0.4096, 0.6009, 0.1625], ["S", "4e", 0.0407, 0.6328, 0.8358], ["S", "4e", 0.2086, 0.7033, 0.7497], ["S", "4e", 0.3214, 0.1751, 0.7254], ["S", "4e", 0.3157, 0.6058, 0.6275], ["O", "4e", 0.0254, 0.0848, 0.8154], ["O", "4e", 0.0456, 0.2024, 0.6108], ["O", "4e", 0.1042, 0.5796, 0.9811], ["O", "4e", 0.2245, 0.576, 0.4725], ["O", "4e", 0.3396, 0.1139, 0.5886], ["O", "4e", 0.3488, 0.2362, 0.1859], ["O", "4e", 0.3528, 0.5392, 0.7591], ["O", "4e", 0.4351, 0.6556, 0.5849]], "relaxed_in": "r²SCAN", "before_relaxation": {"source": "a calculated one from the Materials Project", "space_group": "P2_1/c", "cell": {"a": 9.855, "b": 16.004, "c": 7.848, "beta": 98.41}, "sites": [["Cs", "4e", 0.08, 0.1001, 0.2146], ["Cs", "4e", 0.4095, 0.6006, 0.162], ["S", "4e", 0.0473, 0.6343, 0.8343], ["S", "4e", 0.2183, 0.6983, 0.7482], ["S", "4e", 0.3214, 0.1739, 0.7316], ["S", "4e", 0.321, 0.6019, 0.6271], ["O", "4e", 0.0202, 0.0866, 0.8131], ["O", "4e", 0.0331, 0.2054, 0.6171], ["O", "4e", 0.1064, 0.5823, 0.9802], ["O", "4e", 0.2299, 0.5733, 0.4744], ["O", "4e", 0.3366, 0.1159, 0.5923], ["O", "4e", 0.3457, 0.2383, 0.1977], ["O", "4e", 0.3578, 0.5364, 0.7564], ["O", "4e", 0.4392, 0.6503, 0.5836]]}}, "values": {"formation_energy_eV_per_atom": -1.499, "energy_above_hull_meV_per_atom": 35, "cohesive_energy_eV_per_atom": 4.06, "band_gap_eV": 2.7, "gap_is_direct": true, "least_direct_gap_eV": 2.7, "density_g_per_cm3": 3.03, "volume_Å3_per_atom": 20.42, "magnetic_order": "none", "dimensions_of_bonding": 3, "is_polar": false, "nearest_neighbours_Å": {"S–O": 1.45, "S–S": 2.13, "Cs–O": 3.08}, "neighbours": {"Cs1": "10 O at 3.08 to 3.48 Å [1 more O at 3.69 Å]", "Cs2": "9 O at 3.09 to 3.85 Å and 3 S (1 at 3.73, 1 at 3.81 and 1 at 3.82 Å) [2 more S at 4.08 Å]", "S1 and S4": "3 O at 1.45 to 1.47 Å and 1 S at 2.13 to 2.14 Å", "S2": "2 S at 2.13 and 2.14 Å (102° apart) and 2 Cs at 3.73 and 3.82 Å", "S3": "2 O at 1.45 Å (116° apart)", "O1, O4 and O6": "1 S at 1.45 Å and 2 Cs at 3.08 to 3.32 Å", "O2": "1 S at 1.46 Å and 2 Cs at 3.18 and 3.48 Å", "O3, O5 and O7": "1 S at 1.45 to 1.46 Å and 3 Cs at 3.09 to 3.47 Å", "O8": "1 S at 1.47 Å and 2 Cs at 3.33 and 3.85 Å"}, "lowest_mixture_of_other_formulas": [{"formula": "Cs2S2O7", "space_group": "P-1", "share_of_atoms": 0.698, "formation_energy_eV_per_atom": -1.809, "structure_is_by_analogy": true}, {"formula": "Cs2S5O16", "space_group": "P2_1", "share_of_atoms": 0.182, "formation_energy_eV_per_atom": -1.485, "structure_is_from": "OQMD"}, {"formula": "S", "share_of_atoms": 0.119}], "energy_above_that_mixture_meV_per_atom": 35}, "notes_on_the_results": {"notes": ["Its formula gives only the ratio of its atoms. Judged by their distances, some form S3O6 and SO2 groups.", "The relaxed crystal is itself among the listed phases, one from the Materials Project, and the Materials Project or the COD lists a sample in its space group.", "No moments survive from a start with parallel spins.", "The band gap is direct, at the zone-boundary point k = (0.5, 0, 0). The valence bands are as high at Γ, to within 0.01 eV. The conduction bands are as low at the zone-boundary point k = (0.5, 0.5, 0), to within 0.01 eV. Here k is in the reciprocal axes of the conventional cell."]}, "run_times": {"relaxation_and_ground_state": ["The learned potential PET-MAD, first guess at the structure, which DFT may not use (56 atoms): 22 s on 4 vCPUs (AMD EPYC).", "r²SCAN single point, 2 runs (56 atoms): 25 s (12 k-points, spin-polarised) and 26 s (40 k-points) on 16 vCPUs (AMD EPYC).", "r²SCAN relaxation (56 atoms, 12 k-points, 9 steps): 40 s on 16 vCPUs (AMD EPYC).", "r²SCAN single point with band energies, 2 runs (56 atoms, 12 k-points): 30 s (bands at 35 k-points) and 37 s (bands at 37 k-points) on 16 vCPUs (AMD EPYC).", "Together these used 44 vCPU-minutes."]}}